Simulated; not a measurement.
{"material": "amorphous SiTiO₄ on 4H-SiC", "family": "amorphous insulators on GaN and silicon carbide", "design": {"channel": "4H-SiC", "host": "Si", "guest": "Ti", "share": 0.5, "nitrogen": 0}, "what": "one periodic stack of amorphous SiTiO₄ and 4H-SiC(0001), with two interfaces", "formula": "Ti17C120H24O80Si137", "method": "Quenched from the melt with the learned potential PET-MAD, and partly relaxed in r²SCAN with the channel's inner planes held. The barriers use this stack's line-up, HSE06 edges for the channel, and dielectric-dependent PBE0 edges for the vibrating glass. The channel is two mirrored halves, whose backs are capped with hydrogen and face each other across a gap.", "check_against_measurements": {"summary": "Barriers for holes were compared with 18 photoemission values from three groups, mostly of simple oxides on GaN. A change of insulator within one group's values was 0.63 eV off, against 1.03 eV for predicting no change, but among the metal oxides alone it was hardly better than predicting no change. Barriers for electrons failed the same check (1.6 eV off, no better than no change), and oxynitrides, the interface's own dipole and the other properties are unchecked.", "properties": {"barrier for holes": {"bar": "missed, with an error in a change of 0.63 eV, where 0.5 was allowed and predicting no change gives 1.03", "least_change_taken_as_resolved": "0.65 eV"}}, "failed": {"barrier for electrons": "an error in a change of 1.63 eV, against a bar of 0.50 and 1.60 for predicting no change"}}, "caveats": ["The hybrid's gaps of these glasses can miss those of real films by about 2 eV either way. Silica's is 9.9 eV against a measured 8.9 (Afanas'ev and Stesmans, 2000), and MgO's barriers on GaN are 2.3 eV for holes and 0.1 for electrons, against a measured 1.2 and 2.8 (Supardan and colleagues, 2019)."], "caution": "Some of these results are doubtful; see the notes after them.", "against_photoemission": "This very pair wasn't compared. In the check's SiO₂ on 4H-SiC, the insulator's conduction edge over the channel's valence edge is 0.13 eV above one group's measured value, and the barrier for holes is 0.88 eV above one group's measured value. This design may miss by another amount.", "quench_ps": 13.8, "barriers_ev": {"electrons": 0.357, "holes": 3.084}, "r2scan_gap_at_one_k_point_ev": 1.53, "largest_force_left_ev_angstrom": 0.092, "structure_from_learned_potential": {"lattice_angstrom": [[9.228, 5.328, 0.0], [-9.228, 5.328, 0.0], [0.0, 0.0, 45.306]], "sites_fractional": [["Si", 0.9953, 0.5012, 0.6046], ["Si", 0.1658, 0.8346, 0.6031], ["Si", 0.0008, 0.0037, 0.6045], ["Si", 0.1666, 0.344, 0.6064], ["Si", 0.3386, 0.6708, 0.6036], ["Si", 0.3342, 0.1674, 0.6052], ["Si", 0.503, 0.5061, 0.6047], ["Si", 0.6722, 0.838, 0.6051], ["Si", 0.4914, 0.9917, 0.6075], ["Si", 0.6667, 0.3362, 0.6082], ["Si", 0.8363, 0.6689, 0.604], ["Si", 0.8323, 0.1654, 0.6056], ["C", 0.1673, 0.6668, 0.5907], ["C", 0.3333, 0.0005, 0.5906], ["C", 0.1681, 0.1735, 0.5926], ["C", 0.3349, 0.5026, 0.5908], ["C", 0.5047, 0.8368, 0.5908], ["C", 0.5015, 0.3365, 0.5923], ["C", 0.6698, 0.671, 0.591], ["C", 0.8348, 0.0027, 0.5899], ["C", 0.6623, 0.165, 0.5942], ["C", 0.8295, 0.4991, 0.5905], ["C", 0.0011, 0.8374, 0.5901], ["C", 0.997, 0.3343, 0.5915], ["Si", 0.1666, 0.6664, 0.5492], ["Si", 0.3338, 0.0001, 0.5494], ["Si", 0.1669, 0.1682, 0.55], ["Si", 0.3333, 0.5, 0.5493], ["Si", 0.5013, 0.8346, 0.5494], ["Si", 0.5008, 0.334, 0.5501], ["Si", 0.6672, 0.6676, 0.5494], ["Si", 0.8333, 0.0003, 0.549], ["Si", 0.6654, 0.1662, 0.5508], ["Si", 0.8319, 0.4991, 0.5494], ["Si", 0.0001, 0.8342, 0.549], ["Si", 0.9993, 0.3331, 0.5497], ["C", 0.1667, 0.5, 0.5355], ["C", 0.3333, 0.8333, 0.5355], ["C", 0.1667, 1.0, 0.5355], ["C", 0.3333, 0.3333, 0.5355], ["C", 0.5, 0.6667, 0.5355], ["C", 0.5, 0.1667, 0.5355], ["C", 0.6667, 0.5, 0.5355], ["C", 0.8333, 0.8333, 0.5355], ["C", 0.6667, 1.0, 0.5355], ["C", 0.8333, 0.3333, 0.5355], ["C", 0.0, 0.6667, 0.5355], ["C", 0.0, 0.1667, 0.5355], ["Si", 0.1667, 0.5, 0.4937], ["Si", 0.3333, 0.8333, 0.4937], ["Si", 0.1667, 1.0, 0.4937], ["Si", 0.3333, 0.3333, 0.4937], ["Si", 0.5, 0.6667, 0.4937], ["Si", 0.5, 0.1667, 0.4937], ["Si", 0.6667, 0.5, 0.4937], ["Si", 0.8333, 0.8333, 0.4937], ["Si", 0.6667, 1.0, 0.4937], ["Si", 0.8333, 0.3333, 0.4937], ["Si", 0.0, 0.6667, 0.4937], ["Si", 0.0, 0.1667, 0.4937], ["C", 0.1667, 0.6667, 0.4798], ["C", 0.3333, 0.0, 0.4798], ["C", 0.1667, 0.1667, 0.4798], ["C", 0.3333, 0.5, 0.4798], ["C", 0.5, 0.8333, 0.4798], ["C", 0.5, 0.3333, 0.4798], ["C", 0.6667, 0.6667, 0.4798], ["C", 0.8333, 0.0, 0.4798], ["C", 0.6667, 0.1667, 0.4798], ["C", 0.8333, 0.5, 0.4798], ["C", 0.0, 0.8333, 0.4798], ["C", 0.0, 0.3333, 0.4798], ["Si", 0.1667, 0.6667, 0.4381], ["Si", 0.3333, 0.0, 0.4381], ["Si", 0.1667, 0.1667, 0.4381], ["Si", 0.3333, 0.5, 0.4381], ["Si", 0.5, 0.8333, 0.4381], ["Si", 0.5, 0.3333, 0.4381], ["Si", 0.6667, 0.6667, 0.4381], ["Si", 0.8333, 0.0, 0.4381], ["Si", 0.6667, 0.1667, 0.4381], ["Si", 0.8333, 0.5, 0.4381], ["Si", 0.0, 0.8333, 0.4381], ["Si", 0.0, 0.3333, 0.4381], ["C", 1.0, 0.5, 0.4244], ["C", 0.1667, 0.8333, 0.4244], ["C", 0.0, 0.0, 0.4244], ["C", 0.1667, 0.3333, 0.4244], ["C", 0.3333, 0.6667, 0.4244], ["C", 0.3333, 0.1667, 0.4244], ["C", 0.5, 0.5, 0.4244], ["C", 0.6667, 0.8333, 0.4244], ["C", 0.5, 1.0, 0.4244], ["C", 0.6667, 0.3333, 0.4244], ["C", 0.8333, 0.6667, 0.4244], ["C", 0.8333, 0.1667, 0.4244], ["Si", 1.0, 0.5, 0.3826], ["Si", 0.1667, 0.8333, 0.3826], ["Si", 0.0, 0.0, 0.3826], ["Si", 0.1667, 0.3333, 0.3826], ["Si", 0.3333, 0.6667, 0.3826], ["Si", 0.3333, 0.1667, 0.3826], ["Si", 0.5, 0.5, 0.3826], ["Si", 0.6667, 0.8333, 0.3826], ["Si", 0.5, 1.0, 0.3826], ["Si", 0.6667, 0.3333, 0.3826], ["Si", 0.8333, 0.6667, 0.3826], ["Si", 0.8333, 0.1667, 0.3826], ["C", 0.1667, 0.6667, 0.3687], ["C", 0.3333, 0.0, 0.3687], ["C", 0.1667, 0.1667, 0.3687], ["C", 0.3333, 0.5, 0.3687], ["C", 0.5, 0.8333, 0.3687], ["C", 0.5, 0.3333, 0.3687], ["C", 0.6667, 0.6667, 0.3687], ["C", 0.8333, 0.0, 0.3687], ["C", 0.6667, 0.1667, 0.3687], ["C", 0.8333, 0.5, 0.3687], ["C", 0.0, 0.8333, 0.3687], ["C", 0.0, 0.3333, 0.3687], ["H", 0.1667, 0.6667, 0.345], ["H", 0.3333, 0.0, 0.345], ["H", 0.1667, 0.1667, 0.345], ["H", 0.3333, 0.5, 0.345], ["H", 0.5, 0.8333, 0.345], ["H", 0.5, 0.3333, 0.345], ["H", 0.6667, 0.6667, 0.345], ["H", 0.8333, 0.0, 0.345], ["H", 0.6667, 0.1667, 0.345], ["H", 0.8333, 0.5, 0.345], ["H", 0.0, 0.8333, 0.345], ["H", 0.0, 0.3333, 0.345], ["Si", 0.999, 0.5081, 0.9981], ["Si", 0.1647, 0.8362, 0.9997], ["Si", 0.0, 0.0043, 0.0005], ["Si", 0.1685, 0.3395, 0.9995], ["Si", 0.3362, 0.6716, 0.0016], ["Si", 0.3355, 0.1709, 0.9995], ["Si", 0.5011, 0.5068, 0.0005], ["Si", 0.6689, 0.8384, 0.0021], ["Si", 0.5005, 0.0039, 0.0007], ["Si", 0.6679, 0.3368, 0.0011], ["Si", 0.8338, 0.6711, 0.0013], ["Si", 0.8297, 0.1653, 0.9997], ["C", 0.1672, 0.6698, 0.0132], ["C", 0.3319, 0.002, 0.0134], ["C", 0.1684, 0.1713, 0.0129], ["C", 0.3337, 0.5032, 0.0146], ["C", 0.502, 0.8386, 0.0148], ["C", 0.5005, 0.3386, 0.0135], ["C", 0.6678, 0.6705, 0.0146], ["C", 0.8344, 0.0031, 0.0148], ["C", 0.667, 0.1695, 0.0145], ["C", 0.8339, 0.5035, 0.0141], ["C", 0.0007, 0.838, 0.0144], ["C", 0.9984, 0.3378, 0.0116], ["Si", 0.1664, 0.6669, 0.0553], ["Si", 0.3327, 0.0001, 0.0554], ["Si", 0.1672, 0.1675, 0.0552], ["Si", 0.3332, 0.5001, 0.0559], ["Si", 0.5004, 0.8345, 0.0561], ["Si", 0.4999, 0.3343, 0.0555], ["Si", 0.6669, 0.6671, 0.0561], ["Si", 0.8334, 0.0004, 0.056], ["Si", 0.6669, 0.167, 0.0558], ["Si", 0.8337, 0.5003, 0.0556], ["Si", 0.0003, 0.8344, 0.0558], ["Si", 0.9996, 0.3345, 0.0547], ["C", 0.1667, 0.5, 0.0693], ["C", 0.3333, 0.8333, 0.0693], ["C", 0.1667, 1.0, 0.0693], ["C", 0.3333, 0.3333, 0.0693], ["C", 0.5, 0.6667, 0.0693], ["C", 0.5, 0.1667, 0.0693], ["C", 0.6667, 0.5, 0.0693], ["C", 0.8333, 0.8333, 0.0693], ["C", 0.6667, 1.0, 0.0693], ["C", 0.8333, 0.3333, 0.0693], ["C", 0.0, 0.6667, 0.0693], ["C", 0.0, 0.1667, 0.0693], ["Si", 0.1667, 0.5, 0.1111], ["Si", 0.3333, 0.8333, 0.1111], ["Si", 0.1667, 1.0, 0.1111], ["Si", 0.3333, 0.3333, 0.1111], ["Si", 0.5, 0.6667, 0.1111], ["Si", 0.5, 0.1667, 0.1111], ["Si", 0.6667, 0.5, 0.1111], ["Si", 0.8333, 0.8333, 0.1111], ["Si", 0.6667, 1.0, 0.1111], ["Si", 0.8333, 0.3333, 0.1111], ["Si", 0.0, 0.6667, 0.1111], ["Si", 0.0, 0.1667, 0.1111], ["C", 0.1667, 0.6667, 0.1251], ["C", 0.3333, 0.0, 0.1251], ["C", 0.1667, 0.1667, 0.1251], ["C", 0.3333, 0.5, 0.1251], ["C", 0.5, 0.8333, 0.1251], ["C", 0.5, 0.3333, 0.1251], ["C", 0.6667, 0.6667, 0.1251], ["C", 0.8333, 0.0, 0.1251], ["C", 0.6667, 0.1667, 0.1251], ["C", 0.8333, 0.5, 0.1251], ["C", 0.0, 0.8333, 0.1251], ["C", 0.0, 0.3333, 0.1251], ["Si", 0.1667, 0.6667, 0.1667], ["Si", 0.3333, 0.0, 0.1667], ["Si", 0.1667, 0.1667, 0.1667], ["Si", 0.3333, 0.5, 0.1667], ["Si", 0.5, 0.8333, 0.1667], ["Si", 0.5, 0.3333, 0.1667], ["Si", 0.6667, 0.6667, 0.1667], ["Si", 0.8333, 0.0, 0.1667], ["Si", 0.6667, 0.1667, 0.1667], ["Si", 0.8333, 0.5, 0.1667], ["Si", 0.0, 0.8333, 0.1667], ["Si", 0.0, 0.3333, 0.1667], ["C", 1.0, 0.5, 0.1805], ["C", 0.1667, 0.8333, 0.1805], ["C", 0.0, 0.0, 0.1805], ["C", 0.1667, 0.3333, 0.1805], ["C", 0.3333, 0.6667, 0.1805], ["C", 0.3333, 0.1667, 0.1805], ["C", 0.5, 0.5, 0.1805], ["C", 0.6667, 0.8333, 0.1805], ["C", 0.5, 1.0, 0.1805], ["C", 0.6667, 0.3333, 0.1805], ["C", 0.8333, 0.6667, 0.1805], ["C", 0.8333, 0.1667, 0.1805], ["Si", 1.0, 0.5, 0.2223], ["Si", 0.1667, 0.8333, 0.2223], ["Si", 0.0, 0.0, 0.2223], ["Si", 0.1667, 0.3333, 0.2223], ["Si", 0.3333, 0.6667, 0.2223], ["Si", 0.3333, 0.1667, 0.2223], ["Si", 0.5, 0.5, 0.2223], ["Si", 0.6667, 0.8333, 0.2223], ["Si", 0.5, 1.0, 0.2223], ["Si", 0.6667, 0.3333, 0.2223], ["Si", 0.8333, 0.6667, 0.2223], ["Si", 0.8333, 0.1667, 0.2223], ["C", 0.1667, 0.6667, 0.2362], ["C", 0.3333, 0.0, 0.2362], ["C", 0.1667, 0.1667, 0.2362], ["C", 0.3333, 0.5, 0.2362], ["C", 0.5, 0.8333, 0.2362], ["C", 0.5, 0.3333, 0.2362], ["C", 0.6667, 0.6667, 0.2362], ["C", 0.8333, 0.0, 0.2362], ["C", 0.6667, 0.1667, 0.2362], ["C", 0.8333, 0.5, 0.2362], ["C", 0.0, 0.8333, 0.2362], ["C", 0.0, 0.3333, 0.2362], ["H", 0.1667, 0.6667, 0.2598], ["H", 0.3333, 0.0, 0.2598], ["H", 0.1667, 0.1667, 0.2598], ["H", 0.3333, 0.5, 0.2598], ["H", 0.5, 0.8333, 0.2598], ["H", 0.5, 0.3333, 0.2598], ["H", 0.6667, 0.6667, 0.2598], ["H", 0.8333, 0.0, 0.2598], ["H", 0.6667, 0.1667, 0.2598], ["H", 0.8333, 0.5, 0.2598], ["H", 0.0, 0.8333, 0.2598], ["H", 0.0, 0.3333, 0.2598], ["O", 0.54, 0.7475, 0.7448], ["O", 0.1322, 0.6201, 0.7849], ["O", 0.8354, 0.1435, 0.6416], ["O", 0.302, 0.8818, 0.6877], ["O", 0.2902, 0.3234, 0.7443], ["Si", 0.3544, 0.791, 0.6659], ["O", 0.1894, 0.5451, 0.8355], ["O", 0.6879, 0.6905, 0.7041], ["O", 0.8156, 0.1354, 0.9642], ["O", 0.971, 0.7109, 0.9144], ["O", 0.4531, 0.9533, 0.6431], ["O", 0.1847, 0.6306, 0.6752], ["O", 0.965, 0.2493, 0.7431], ["O", 0.2853, 0.0866, 0.887], ["O", 0.166, 0.3797, 0.6415], ["O", 0.8357, 0.8971, 0.9101], ["Ti", 0.5113, 0.1739, 0.9458], ["Ti", 0.3356, 0.0566, 0.6743], ["Ti", 0.8961, 0.7976, 0.8888], ["O", 0.9901, 0.8029, 0.6888], ["O", 0.1382, 0.8196, 0.9637], ["O", 0.385, 0.3155, 0.7978], ["O", 0.3558, 0.1743, 0.9634], ["Ti", 0.3891, 0.6171, 0.8298], ["O", 0.012, 0.519, 0.7343], ["Ti", 0.0405, 0.0839, 0.8246], ["O", 0.7556, 0.6801, 0.8643], ["O", 0.7788, 0.276, 0.7102], ["Si", 0.4587, 0.1577, 0.8773], ["O", 0.3671, 0.8032, 0.8847], ["Si", 0.3873, 0.8807, 0.8526], ["O", 0.8689, 0.0637, 0.8194], ["O", 0.1017, 0.1897, 0.7897], ["O", 0.5756, 0.5312, 0.7637], ["O", 0.2849, 0.3243, 0.9043], ["O", 0.8571, 0.6745, 0.6394], ["O", 0.5117, 0.1612, 0.6932], ["Si", 0.8427, 0.004, 0.6551], ["O", 0.6577, 0.8276, 0.9652], ["O", 0.3233, 0.4935, 0.6882], ["O", 0.5557, 0.193, 0.9067], ["O", 0.8102, 0.7675, 0.7906], ["O", 0.857, 0.0126, 0.6906], ["Si", 0.1418, 0.6612, 0.7503], ["Ti", 0.4027, 0.2615, 0.7235], ["O", 0.1774, 0.3523, 0.9636], ["O", 0.5426, 0.5897, 0.8167], ["O", 0.5376, 0.979, 0.7313], ["O", 0.4524, 0.8108, 0.8298], ["Ti", 0.6841, 0.7173, 0.7528], ["O", 0.6169, 0.352, 0.7302], ["O", 0.507, 0.5394, 0.9645], ["Ti", 0.6651, 0.3513, 0.6861], ["Ti", 0.1598, 0.3599, 0.9238], ["Ti", 0.9387, 0.0702, 0.7271], ["O", 0.1668, 0.216, 0.8518], ["O", 0.669, 0.3404, 0.6445], ["Ti", 0.7721, 0.6468, 0.8241], ["O", 0.4727, 0.7786, 0.6892], ["O", 0.9818, 0.5088, 0.64], ["O", 0.861, 0.7174, 0.7404], ["Si", 0.9472, 0.3606, 0.7192], ["O", 0.9896, 0.0103, 0.9643], ["O", 0.1555, 0.8257, 0.6392], ["O", 0.9842, 0.0052, 0.6406], ["O", 0.411, 0.5887, 0.8676], ["O", 0.5178, 0.4114, 0.6896], ["O", 0.1252, 0.8035, 0.753], ["O", 0.6587, 0.3238, 0.9649], ["O", 0.4571, 0.2997, 0.8629], ["Si", 0.1782, 0.4718, 0.6715], ["O", 0.0939, 0.9464, 0.8047], ["Si", 0.0843, 0.8431, 0.8328], ["O", 0.516, 0.5343, 0.6401], ["O", 0.7063, 0.1715, 0.7741], ["Si", 0.2573, 0.3202, 0.7784], ["Si", 0.9902, 0.6845, 0.9488], ["O", 0.4901, 0.0545, 0.8564], ["Ti", 0.8611, 0.1648, 0.7831], ["O", 0.9953, 0.5397, 0.9619], ["Si", 0.4583, 0.8109, 0.7243], ["Ti", 0.009, 0.8658, 0.7649], ["Ti", 0.51, 0.5701, 0.6785], ["Si", 0.8418, 0.6894, 0.7044], ["O", 0.3356, 0.1544, 0.6404], ["O", 0.2154, 0.5419, 0.9101], ["O", 0.294, 0.7084, 0.7358], ["Ti", 0.5919, 0.1661, 0.7401], ["O", 0.9663, 0.3443, 0.801], ["O", 0.0418, 0.3602, 0.6918], ["O", 0.0636, 0.0141, 0.7408], ["O", 0.5025, 0.0179, 0.9644], ["O", 0.0224, 0.9168, 0.857], ["O", 0.3647, 0.6813, 0.9659], ["Si", 0.2889, 0.2371, 0.8755], ["Ti", 0.0072, 0.6767, 0.6609], ["O", 0.2334, 0.8555, 0.8412], ["O", 0.8478, 0.6754, 0.9653], ["Si", 0.5407, 0.4598, 0.7963], ["O", 0.6983, 0.8583, 0.6416], ["O", 0.4135, 0.1366, 0.7502], ["Ti", 0.8783, 0.0412, 0.9384], ["O", 0.9871, 0.1995, 0.9163], ["O", 0.5026, 0.7005, 0.9176], ["O", 0.68, 0.4604, 0.8107], ["O", 0.8127, 0.9764, 0.7554], ["O", 0.2603, 0.4691, 0.7907], ["Si", 0.1205, 0.4872, 0.8034], ["O", 0.9581, 0.6789, 0.8277], ["Si", 0.5089, 0.6853, 0.9522], ["O", 0.3617, 0.6844, 0.6391], ["O", 0.8311, 0.5418, 0.6914], ["O", 0.2592, 0.1335, 0.6986], ["Si", 0.368, 0.6577, 0.895]]}, "structure_after_r2scan": {"lattice_angstrom": [[9.228, 5.328, 0.0], [-9.228, 5.328, 0.0], [0.0, 0.0, 45.306]], "sites_fractional": [["Si", 0.9951, 0.4976, 0.604], ["Si", 0.1646, 0.8312, 0.6031], ["Si", 0.9996, 1.0, 0.6041], ["Si", 0.166, 0.3386, 0.6055], ["Si", 0.3374, 0.6664, 0.6028], ["Si", 0.3335, 0.1629, 0.6051], ["Si", 0.5016, 0.5017, 0.6046], ["Si", 0.6703, 0.8344, 0.6045], ["Si", 0.4899, 0.9866, 0.6071], ["Si", 0.6656, 0.3311, 0.6074], ["Si", 0.835, 0.6653, 0.6036], ["Si", 0.8318, 0.162, 0.6054], ["C", 0.1666, 0.6641, 0.5907], ["C", 0.3322, 0.9967, 0.5906], ["C", 0.1676, 0.1693, 0.5925], ["C", 0.334, 0.4984, 0.5905], ["C", 0.5034, 0.833, 0.5904], ["C", 0.5005, 0.3328, 0.5923], ["C", 0.6683, 0.6671, 0.5911], ["C", 0.834, 0.9997, 0.5897], ["C", 0.6617, 0.1608, 0.594], ["C", 0.8288, 0.4959, 0.5904], ["C", 0.9999, 0.834, 0.5902], ["C", 0.9966, 0.3309, 0.5914], ["Si", 0.1666, 0.6661, 0.5492], ["Si", 0.3335, 0.9993, 0.5493], ["Si", 0.1669, 0.1675, 0.5499], ["Si", 0.3334, 0.4993, 0.5491], ["Si", 0.5012, 0.8342, 0.5492], ["Si", 0.5005, 0.3334, 0.55], ["Si", 0.667, 0.6669, 0.5493], ["Si", 0.8332, 1.0, 0.5489], ["Si", 0.6652, 0.1652, 0.5506], ["Si", 0.8318, 0.4986, 0.5493], ["Si", 0.9999, 0.8337, 0.5489], ["Si", 0.999, 0.3325, 0.5496], ["C", 0.1667, 0.5, 0.5355], ["C", 0.3333, 0.8333, 0.5355], ["C", 0.1667, 1.0, 0.5355], ["C", 0.3333, 0.3333, 0.5355], ["C", 0.5, 0.6667, 0.5355], ["C", 0.5, 0.1667, 0.5355], ["C", 0.6667, 0.5, 0.5355], ["C", 0.8333, 0.8333, 0.5355], ["C", 0.6667, 1.0, 0.5355], ["C", 0.8333, 0.3333, 0.5355], ["C", 0.0, 0.6667, 0.5355], ["C", 0.0, 0.1667, 0.5355], ["Si", 0.1667, 0.5, 0.4937], ["Si", 0.3333, 0.8333, 0.4937], ["Si", 0.1667, 1.0, 0.4937], ["Si", 0.3333, 0.3333, 0.4937], ["Si", 0.5, 0.6667, 0.4937], ["Si", 0.5, 0.1667, 0.4937], ["Si", 0.6667, 0.5, 0.4937], ["Si", 0.8333, 0.8333, 0.4937], ["Si", 0.6667, 1.0, 0.4937], ["Si", 0.8333, 0.3333, 0.4937], ["Si", 0.0, 0.6667, 0.4937], ["Si", 0.0, 0.1667, 0.4937], ["C", 0.1667, 0.6667, 0.4798], ["C", 0.3333, 0.0, 0.4798], ["C", 0.1667, 0.1667, 0.4798], ["C", 0.3333, 0.5, 0.4798], ["C", 0.5, 0.8333, 0.4798], ["C", 0.5, 0.3333, 0.4798], ["C", 0.6667, 0.6667, 0.4798], ["C", 0.8333, 0.0, 0.4798], ["C", 0.6667, 0.1667, 0.4798], ["C", 0.8333, 0.5, 0.4798], ["C", 0.0, 0.8333, 0.4798], ["C", 0.0, 0.3333, 0.4798], ["Si", 0.1667, 0.6667, 0.4381], ["Si", 0.3333, 0.0, 0.4381], ["Si", 0.1667, 0.1667, 0.4381], ["Si", 0.3333, 0.5, 0.4381], ["Si", 0.5, 0.8333, 0.4381], ["Si", 0.5, 0.3333, 0.4381], ["Si", 0.6667, 0.6667, 0.4381], ["Si", 0.8333, 0.0, 0.4381], ["Si", 0.6667, 0.1667, 0.4381], ["Si", 0.8333, 0.5, 0.4381], ["Si", 0.0, 0.8333, 0.4381], ["Si", 0.0, 0.3333, 0.4381], ["C", 1.0, 0.5, 0.4244], ["C", 0.1667, 0.8333, 0.4244], ["C", 0.0, 0.0, 0.4244], ["C", 0.1667, 0.3333, 0.4244], ["C", 0.3333, 0.6667, 0.4244], ["C", 0.3333, 0.1667, 0.4244], ["C", 0.5, 0.5, 0.4244], ["C", 0.6667, 0.8333, 0.4244], ["C", 0.5, 1.0, 0.4244], ["C", 0.6667, 0.3333, 0.4244], ["C", 0.8333, 0.6667, 0.4244], ["C", 0.8333, 0.1667, 0.4244], ["Si", 1.0, 0.5, 0.3826], ["Si", 0.1667, 0.8333, 0.3826], ["Si", 0.0, 0.0, 0.3826], ["Si", 0.1667, 0.3333, 0.3826], ["Si", 0.3333, 0.6667, 0.3826], ["Si", 0.3333, 0.1667, 0.3826], ["Si", 0.5, 0.5, 0.3826], ["Si", 0.6667, 0.8333, 0.3826], ["Si", 0.5, 1.0, 0.3826], ["Si", 0.6667, 0.3333, 0.3826], ["Si", 0.8333, 0.6667, 0.3826], ["Si", 0.8333, 0.1667, 0.3826], ["C", 0.1667, 0.6667, 0.3687], ["C", 0.3333, 0.0, 0.3687], ["C", 0.1667, 0.1667, 0.3687], ["C", 0.3333, 0.5, 0.3687], ["C", 0.5, 0.8333, 0.3687], ["C", 0.5, 0.3333, 0.3687], ["C", 0.6667, 0.6667, 0.3687], ["C", 0.8333, 0.0, 0.3687], ["C", 0.6667, 0.1667, 0.3687], ["C", 0.8333, 0.5, 0.3687], ["C", 0.0, 0.8333, 0.3687], ["C", 0.0, 0.3333, 0.3687], ["H", 0.1667, 0.6667, 0.345], ["H", 0.3333, 0.0, 0.345], ["H", 0.1667, 0.1667, 0.345], ["H", 0.3333, 0.5, 0.345], ["H", 0.5, 0.8333, 0.345], ["H", 0.5, 0.3333, 0.345], ["H", 0.6667, 0.6667, 0.345], ["H", 0.8333, 0.0, 0.345], ["H", 0.6667, 0.1667, 0.345], ["H", 0.8333, 0.5, 0.345], ["H", 0.0, 0.8333, 0.345], ["H", 0.0, 0.3333, 0.345], ["Si", 0.9987, 0.5044, 0.9983], ["Si", 0.1637, 0.8329, 0.9996], ["Si", 0.9994, 0.0007, 0.0005], ["Si", 0.1683, 0.3357, 0.9995], ["Si", 0.3356, 0.6687, 0.0013], ["Si", 0.3349, 0.1678, 0.9993], ["Si", 0.5006, 0.5036, 0.0006], ["Si", 0.6681, 0.8354, 0.0018], ["Si", 0.4998, 0.0011, 0.0007], ["Si", 0.6672, 0.334, 0.0007], ["Si", 0.8332, 0.668, 0.0011], ["Si", 0.8293, 0.1619, 0.9992], ["C", 0.1672, 0.6674, 0.0132], ["C", 0.3311, 0.9992, 0.0133], ["C", 0.1678, 0.168, 0.0129], ["C", 0.3328, 0.5004, 0.0145], ["C", 0.5014, 0.8361, 0.0147], ["C", 0.5001, 0.3359, 0.0134], ["C", 0.6676, 0.6682, 0.0145], ["C", 0.8338, 0.0003, 0.0146], ["C", 0.667, 0.1671, 0.0142], ["C", 0.833, 0.5005, 0.014], ["C", 0.0001, 0.8353, 0.0144], ["C", 0.9982, 0.3346, 0.0113], ["Si", 0.1666, 0.6665, 0.0553], ["Si", 0.3324, 0.9994, 0.0553], ["Si", 0.1672, 0.1668, 0.0552], ["Si", 0.3329, 0.4996, 0.0558], ["Si", 0.5003, 0.8342, 0.056], ["Si", 0.4998, 0.3339, 0.0554], ["Si", 0.667, 0.6668, 0.056], ["Si", 0.8332, 0.9998, 0.0559], ["Si", 0.667, 0.1666, 0.0556], ["Si", 0.8333, 0.4996, 0.0556], ["Si", 0.0002, 0.834, 0.0557], ["Si", 0.9993, 0.3339, 0.0546], ["C", 0.1667, 0.5, 0.0693], ["C", 0.3333, 0.8333, 0.0693], ["C", 0.1667, 1.0, 0.0693], ["C", 0.3333, 0.3333, 0.0693], ["C", 0.5, 0.6667, 0.0693], ["C", 0.5, 0.1667, 0.0693], ["C", 0.6667, 0.5, 0.0693], ["C", 0.8333, 0.8333, 0.0693], ["C", 0.6667, 1.0, 0.0693], ["C", 0.8333, 0.3333, 0.0693], ["C", 0.0, 0.6667, 0.0693], ["C", 0.0, 0.1667, 0.0693], ["Si", 0.1667, 0.5, 0.1111], ["Si", 0.3333, 0.8333, 0.1111], ["Si", 0.1667, 1.0, 0.1111], ["Si", 0.3333, 0.3333, 0.1111], ["Si", 0.5, 0.6667, 0.1111], ["Si", 0.5, 0.1667, 0.1111], ["Si", 0.6667, 0.5, 0.1111], ["Si", 0.8333, 0.8333, 0.1111], ["Si", 0.6667, 1.0, 0.1111], ["Si", 0.8333, 0.3333, 0.1111], ["Si", 0.0, 0.6667, 0.1111], ["Si", 0.0, 0.1667, 0.1111], ["C", 0.1667, 0.6667, 0.1251], ["C", 0.3333, 0.0, 0.1251], ["C", 0.1667, 0.1667, 0.1251], ["C", 0.3333, 0.5, 0.1251], ["C", 0.5, 0.8333, 0.1251], ["C", 0.5, 0.3333, 0.1251], ["C", 0.6667, 0.6667, 0.1251], ["C", 0.8333, 0.0, 0.1251], ["C", 0.6667, 0.1667, 0.1251], ["C", 0.8333, 0.5, 0.1251], ["C", 0.0, 0.8333, 0.1251], ["C", 0.0, 0.3333, 0.1251], ["Si", 0.1667, 0.6667, 0.1667], ["Si", 0.3333, 0.0, 0.1667], ["Si", 0.1667, 0.1667, 0.1667], ["Si", 0.3333, 0.5, 0.1667], ["Si", 0.5, 0.8333, 0.1667], ["Si", 0.5, 0.3333, 0.1667], ["Si", 0.6667, 0.6667, 0.1667], ["Si", 0.8333, 0.0, 0.1667], ["Si", 0.6667, 0.1667, 0.1667], ["Si", 0.8333, 0.5, 0.1667], ["Si", 0.0, 0.8333, 0.1667], ["Si", 0.0, 0.3333, 0.1667], ["C", 1.0, 0.5, 0.1805], ["C", 0.1667, 0.8333, 0.1805], ["C", 0.0, 0.0, 0.1805], ["C", 0.1667, 0.3333, 0.1805], ["C", 0.3333, 0.6667, 0.1805], ["C", 0.3333, 0.1667, 0.1805], ["C", 0.5, 0.5, 0.1805], ["C", 0.6667, 0.8333, 0.1805], ["C", 0.5, 1.0, 0.1805], ["C", 0.6667, 0.3333, 0.1805], ["C", 0.8333, 0.6667, 0.1805], ["C", 0.8333, 0.1667, 0.1805], ["Si", 1.0, 0.5, 0.2223], ["Si", 0.1667, 0.8333, 0.2223], ["Si", 0.0, 0.0, 0.2223], ["Si", 0.1667, 0.3333, 0.2223], ["Si", 0.3333, 0.6667, 0.2223], ["Si", 0.3333, 0.1667, 0.2223], ["Si", 0.5, 0.5, 0.2223], ["Si", 0.6667, 0.8333, 0.2223], ["Si", 0.5, 1.0, 0.2223], ["Si", 0.6667, 0.3333, 0.2223], ["Si", 0.8333, 0.6667, 0.2223], ["Si", 0.8333, 0.1667, 0.2223], ["C", 0.1667, 0.6667, 0.2362], ["C", 0.3333, 0.0, 0.2362], ["C", 0.1667, 0.1667, 0.2362], ["C", 0.3333, 0.5, 0.2362], ["C", 0.5, 0.8333, 0.2362], ["C", 0.5, 0.3333, 0.2362], ["C", 0.6667, 0.6667, 0.2362], ["C", 0.8333, 0.0, 0.2362], ["C", 0.6667, 0.1667, 0.2362], ["C", 0.8333, 0.5, 0.2362], ["C", 0.0, 0.8333, 0.2362], ["C", 0.0, 0.3333, 0.2362], ["H", 0.1667, 0.6667, 0.2598], ["H", 0.3333, 0.0, 0.2598], ["H", 0.1667, 0.1667, 0.2598], ["H", 0.3333, 0.5, 0.2598], ["H", 0.5, 0.8333, 0.2598], ["H", 0.5, 0.3333, 0.2598], ["H", 0.6667, 0.6667, 0.2598], ["H", 0.8333, 0.0, 0.2598], ["H", 0.6667, 0.1667, 0.2598], ["H", 0.8333, 0.5, 0.2598], ["H", 0.0, 0.8333, 0.2598], ["H", 0.0, 0.3333, 0.2598], ["O", 0.533, 0.7198, 0.7453], ["O", 0.1378, 0.5896, 0.7849], ["O", 0.8346, 0.1382, 0.6417], ["O", 0.3025, 0.8613, 0.6876], ["O", 0.2819, 0.2872, 0.7438], ["Si", 0.3541, 0.7711, 0.6658], ["O", 0.1871, 0.51, 0.8354], ["O", 0.6827, 0.6651, 0.7062], ["O", 0.8149, 0.1287, 0.9637], ["O", 0.9693, 0.6948, 0.9144], ["O", 0.4483, 0.9411, 0.6428], ["O", 0.1857, 0.611, 0.6752], ["O", 0.9578, 0.2166, 0.7424], ["O", 0.2805, 0.057, 0.8866], ["O", 0.1645, 0.3674, 0.641], ["O", 0.8338, 0.8826, 0.9097], ["Ti", 0.5099, 0.1681, 0.9458], ["Ti", 0.3325, 0.0323, 0.672], ["Ti", 0.8891, 0.7766, 0.8893], ["O", 0.9827, 0.781, 0.6908], ["O", 0.1368, 0.8142, 0.9634], ["O", 0.3819, 0.2788, 0.7969], ["O", 0.3547, 0.1692, 0.9632], ["Ti", 0.3865, 0.5872, 0.8306], ["O", 0.0091, 0.4896, 0.7348], ["Ti", 0.0341, 0.0519, 0.8249], ["O", 0.7512, 0.6557, 0.8647], ["O", 0.7752, 0.252, 0.7096], ["Si", 0.4546, 0.1304, 0.8771], ["O", 0.3595, 0.7763, 0.8839], ["Si", 0.3841, 0.8542, 0.8519], ["O", 0.8626, 0.0298, 0.8186], ["O", 0.0964, 0.153, 0.7893], ["O", 0.5667, 0.5007, 0.7639], ["O", 0.2829, 0.2959, 0.9043], ["O", 0.8563, 0.6689, 0.6394], ["O", 0.5083, 0.1381, 0.6918], ["Si", 0.84, 0.9968, 0.6545], ["O", 0.657, 0.8231, 0.9647], ["O", 0.3183, 0.4674, 0.6884], ["O", 0.5519, 0.1726, 0.9065], ["O", 0.8006, 0.7341, 0.7918], ["O", 0.8519, 0.9962, 0.6902], ["Si", 0.1392, 0.6322, 0.7507], ["Ti", 0.3969, 0.2301, 0.7224], ["O", 0.1782, 0.341, 0.9635], ["O", 0.5333, 0.5521, 0.8174], ["O", 0.5416, 0.955, 0.7296], ["O", 0.4475, 0.7809, 0.8294], ["Ti", 0.6759, 0.6876, 0.7534], ["O", 0.6096, 0.3227, 0.7303], ["O", 0.5071, 0.5339, 0.9645], ["Ti", 0.6613, 0.3264, 0.6849], ["Ti", 0.16, 0.3361, 0.9239], ["Ti", 0.9341, 0.0388, 0.7266], ["O", 0.1621, 0.1878, 0.8516], ["O", 0.668, 0.3293, 0.644], ["Ti", 0.7675, 0.6153, 0.8247], ["O", 0.471, 0.753, 0.6889], ["O", 0.9814, 0.5042, 0.6396], ["O", 0.8529, 0.6827, 0.7421], ["Si", 0.9428, 0.3324, 0.719], ["O", 0.9881, 0.0022, 0.9641], ["O", 0.1527, 0.8207, 0.6396], ["O", 0.9822, 0.9991, 0.6403], ["O", 0.4108, 0.5645, 0.8684], ["O", 0.514, 0.3861, 0.6894], ["O", 0.1161, 0.7704, 0.7543], ["O", 0.6574, 0.3195, 0.9645], ["O", 0.4506, 0.27, 0.862], ["Si", 0.1754, 0.4519, 0.6716], ["O", 0.0864, 0.9149, 0.8049], ["Si", 0.0792, 0.8135, 0.8331], ["O", 0.5146, 0.5245, 0.6406], ["O", 0.7019, 0.1393, 0.7738], ["Si", 0.2528, 0.2835, 0.7782], ["Si", 0.9893, 0.6766, 0.9492], ["O", 0.4875, 0.0279, 0.8561], ["Ti", 0.8559, 0.1323, 0.7827], ["O", 0.9946, 0.533, 0.9621], ["Si", 0.456, 0.786, 0.724], ["Ti", 0.0018, 0.8367, 0.7651], ["Ti", 0.5049, 0.5455, 0.6793], ["Si", 0.8359, 0.6618, 0.706], ["O", 0.3381, 0.1457, 0.6403], ["O", 0.2138, 0.5169, 0.9099], ["O", 0.2907, 0.6868, 0.7351], ["Ti", 0.5884, 0.1402, 0.7397], ["O", 0.9643, 0.3128, 0.8001], ["O", 0.0383, 0.3377, 0.6913], ["O", 0.0596, 0.9811, 0.7397], ["O", 0.5007, 0.0133, 0.9643], ["O", 0.0183, 0.8887, 0.8571], ["O", 0.3648, 0.677, 0.9655], ["Si", 0.2838, 0.2077, 0.8753], ["Ti", 0.0028, 0.6672, 0.6603], ["O", 0.2312, 0.8292, 0.8399], ["O", 0.8475, 0.6705, 0.9651], ["Si", 0.5353, 0.4266, 0.7963], ["O", 0.6954, 0.8539, 0.641], ["O", 0.4068, 0.1014, 0.7488], ["Ti", 0.8729, 0.0273, 0.9387], ["O", 0.9844, 0.1822, 0.9157], ["O", 0.5022, 0.6879, 0.9175], ["O", 0.6764, 0.4299, 0.8104], ["O", 0.8103, 0.9421, 0.7554], ["O", 0.256, 0.4316, 0.7903], ["Si", 0.1198, 0.4532, 0.8031], ["O", 0.9543, 0.649, 0.828], ["Si", 0.5081, 0.6786, 0.9522], ["O", 0.3614, 0.6734, 0.6382], ["O", 0.8248, 0.5186, 0.6912], ["O", 0.2553, 0.107, 0.6971], ["Si", 0.3656, 0.6352, 0.8951]]}, "definitions": "The barrier for holes is the channel's valence edge less the insulator's, and that for electrons is the insulator's conduction edge less the channel's. By our own rule, the glass's valence edge passes over one filled level for every 20 anions, which in oxides usually puts it 0.2 to 0.7 eV under the highest, and with nitrogen can put it further. Its conduction edge passes over up to as many empty levels that are spread over fewer than ten atoms.", "notes_on_the_results": {"known_limit": "Against 12 measured cases on GaN and SiC, ten of this method's conduction edges were within about 0.8 eV, as often high as low. MgO's was about 3 eV too low, and that of an oxide of Al and Ti 1.5 eV too high. So a change in the barrier for electrons between insulators was no better than predicting none. "}, "run_times": ["r²SCAN and HSE06 on the channel's crystal (8 atoms): 8 s on 16 vCPUs (Intel Xeon).", "melt, quench and vibrations of the glass with PET-MAD, 6 runs (108 atoms): 1,523 to 1,794 s each on 4 vCPUs (AMD EPYC).", "r²SCAN relaxation of the glass in the DFT code, 6 runs (108 atoms): 120 to 545 s each on 16 vCPUs (AMD EPYC, Intel Xeon).", "levels of the glass in the DFT code, once with HSE06 and twice with dielectric-dependent PBE0, 6 runs (108 atoms): 301 to 599 s each on 16 vCPUs (AMD EPYC, Intel Xeon).", "melt and quench of the insulator on the channel with PET-MAD, 10 runs (282 atoms): 758 to 1,489 s each on 16 vCPUs (AMD EPYC, Intel Xeon).", "r²SCAN relaxation of the stack in the DFT code, 10 runs (378 atoms): 157 to 323 s each on 16 vCPUs (AMD EPYC, Intel Xeon)."]}